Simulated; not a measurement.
{"formula": "PdPt14Ga", "space_group": "Amm2", "property": "electric field gradients and quadrupole couplings", "method": {"name": "r²SCAN", "program": "our DFT code", "known_error": "These runs use's own PAW data, which differ from the ground state's."}, "notes": ["The gradients are for atoms at rest. Vzz is the tensor's principal value of largest size. A coupling is the size of eQVzz/h, for the isotope's tabulated quadrupole moment Q (Stone, IAEA, INDC(NDS)-0833, 2021). A site's number counts its element's sites in the structure's order.", "Spin–orbit coupling is left out, which can move the gradients at and beside Pt. In our tests it moved some heavy elements' by next to nothing, and Bi's in Bi₂Se₃ by over half."], "caution": "Some of these results are doubtful; see the notes after them.", "values": {"sites": {"Pd": {"Vzz_1e21_V_per_m2": 2.62, "asymmetry": 0.1, "isotope": "105Pd", "quadrupole_coupling_size_MHz": 41.9, "highest_NQR_line_MHz": 12.5}, "Pt1": {"Vzz_1e21_V_per_m2": -5.07, "asymmetry": 0.21, "Vzz_axis": "along a"}, "Pt2": {"Vzz_1e21_V_per_m2": -3.15, "asymmetry": 0.94, "Vzz_axis": "along a"}, "Pt3": {"Vzz_1e21_V_per_m2": -1.42, "asymmetry": 0.38, "Vzz_axis": "at 57° to its shortest bond (to Ga)"}, "Pt4": {"Vzz_1e21_V_per_m2": -3.84, "asymmetry": 0.21, "Vzz_axis": "along a"}, "Pt5": {"Vzz_1e21_V_per_m2": 4.8, "asymmetry": 0.52, "Vzz_axis": "towards a neighbouring Ga"}, "Pt6": {"Vzz_1e21_V_per_m2": 2.0, "asymmetry": 0.64, "Vzz_axis": "at 19° to its shortest bond (to Pt)"}, "Pt7": {"Vzz_1e21_V_per_m2": -2.09, "asymmetry": 0.44, "Vzz_axis": "at 44° to its shortest bond (to Pt)"}, "Ga": {"Vzz_1e21_V_per_m2": 1.2, "asymmetry": 0.71, "isotope": "69Ga", "quadrupole_coupling_size_MHz": 4.98, "highest_NQR_line_MHz": 2.69}}}, "structure": {"cell": {"a": 9.241, "b": 5.504, "c": 9.576}, "sites": [["Pd", "2a", 0, 0, 0], ["Pt", "2b", 0.5, 0, 0.182], ["Pt", "2b", 0.5, 0, 0.6803], ["Pt", "4c", 0.2421, 0, 0.3433], ["Pt", "4c", 0.2497, 0, 0.8412], ["Pt", "4d", 0, 0.2482, 0.7504], ["Pt", "4e", 0.5, 0.2497, 0.4312], ["Pt", "8f", 0.2461, 0.2494, 0.5912], ["Ga", "2a", 0, 0, 0.5048]], "relaxed_in": "r²SCAN", "starting_structure": "a calculated one from the Alexandria database"}, "ground_state": {"method": "r²SCAN", "program": "our DFT code", "energy_above_hull_meV_per_atom": 38, "magnetic_order": "none"}, "notes_on_the_results": {"notes": ["At Pt2, a coarser mesh of k-points changes the gradient by 5%.", "At Pt3, a coarser mesh of k-points changes the gradient by 9%.", "At Pt4, a coarser mesh of k-points changes the gradient by 5%.", "At Pt7, a coarser mesh of k-points changes the gradient by 9%.", "By Löwdin's projections in our DFT code, Pt1's d orbitals hold 8.98 electrons, and dxy + dx²−y² − (dxz + dyz)/2 − dz² is −0.14, with z along the axis of Vzz; Pt4's d orbitals hold 8.95 electrons, and dxy + dx²−y² − (dxz + dyz)/2 − dz² is −0.10, with z along the axis of Vzz; Pt5's d orbitals hold 8.96 electrons, and dxy + dx²−y² − (dxz + dyz)/2 − dz² is −0.04, with z along the axis of Vzz. These counts move charge from anions to cations, so they compare only between sites with like neighbours, and to about 0.03 electron. A positive imbalance makes Vzz more positive, but uneven p orbitals, which aren't counted, often outweigh it.", "The gradient at Pd, Pt1, Pt2, Pt3, Pt4, Pt5, Pt6 and Pt7 is what is left of large parts that cancel. In our repeats of gradients over 0.3 × 10²¹ V/m² that passed our other checks, our DFT code's and VASP's sizes differed by over a quarter at 3 of 36 sites of Pd.", "At Pd and Ga, a coarser mesh of k-points may change the gradient by up to a quarter, or by 0.04 × 10²¹ V/m² where it is small.", "We haven't compared a gradient at Pt1, Pt2, Pt3, Pt4, Pt5, Pt6 and Pt7 with measurement, so the known error doesn't cover it.", "Where the asymmetry is near 1, Vzz's sign and axis say little."]}, "run_times": {"this_property": ["Our DFT code, r²SCAN single point with electric field gradients (16 atoms, 768 k-points): 5.1 min on 4 vCPUs (Intel Xeon).", "Our DFT code, r²SCAN single point with electric field gradients on a coarser k-mesh as a check (16 atoms, 384 k-points): 2.9 min on 4 vCPUs (Intel Xeon).", "Our DFT code, r²SCAN single point (16 atoms, 1,008 k-points): 2.1 min on 16 vCPUs (Intel Xeon).", "Together these used 66 vCPU-minutes."]}}